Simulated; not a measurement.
{"series": "Wet etching of Si(OH)₂–O in the ring Si(OH)₂O(Si(OH)₂O)₂, with 3 further water molecules", "what_changes": "the etchant", "about": "These values are gathered from the members' own records, and the series may have further members that aren't given here. A pair of members is compared in the methods that have both. The methods disagree on it if two put it in opposite orders, each by more than any stated margin, and it's otherwise too close to tell if one is within that margin. Signs are counted likewise. A percentage is null where the mean size is within the margin. Agreement between methods doesn't show that they're right.", "quantities": [{"quantity": "the free-energy barrier at 25 °C, in kJ/mol, as the largest rise from the separate reactants, their complex or an intermediate", "methods_and_checks": ["Each cluster is a free molecule, whose name gives the bond that breaks after a dash, or as atoms 1 and 2 of its SMILES, and one step's rate isn't a film's etch rate. The functionals' values are def2-TZVPD single points by PySCF 2.15.1, in SMD water unless another continuum is named, on B3LYP-D4's structures, which a learned potential proposed, and with B3LYP-D4's vibrations. Any CCSD(T) is Psi4 1.11's DLPNO, with MP2's correction to the basis limit and ωB97M-V's solvation. The separate reactants are the cluster alone, and the etchant with its waters, each at 1 mol/L but for water, which is pure. Every method's barrier is along the path whose top is the lowest found by ωB97M-V, though it may start from a minimum beside that path, and every method's highest free energy is on that same path, which needn't be the lowest by the other methods. These calculations missed their check against measurements. ωB97M-V's barriers are 13 kJ/mol (17%) off on average for molecules in water, and order 49 of 53 clearly different pairs rightly, but its differences are about as far off as the measured ones are large. Against films' etch rates it's 27 kJ/mol (30%) off for Si, Ge and their compounds, and 44 (54%) too low for metals' oxides. It orders only 24 of 35 clear pairs of films rightly, and wrongly makes nitride faster than silica in dilute HF, and Ge slower than Si in H₂O₂.", {"for": ["OH⁻", "H₃O⁺ (hydrolysis)", "water, helped by H₃PO₄"], "about": "Water's own path also runs in such a bath, so a barrier above water's doesn't mean that this etchant slows the step."}, {"for": ["H₃O⁺ (hydrolysis)"], "about": "H₃O⁺ has to stay beside the bond, and one of its own few waters attacks, so its barrier is probably higher than in a bath. "}, {"for": ["HF with H₃O⁺"], "about": "The etchant's parts start together, and the cost of bringing them together from a dilute bath is left out."}], "members": [{"member": "water", "note": "Associative.", "ωB97M-V": 86.4, "PBE0-D3(BJ)": 86.5, "r²SCAN-D4": 78.7, "LC-ωPBE-D3(BJ)": 82.7, "ωB97M-V in C-PCM": 93.5}, {"member": "OH⁻", "note": "Associative.", "ωB97M-V": 57.2, "PBE0-D3(BJ)": 58.8, "r²SCAN-D4": 51.5, "LC-ωPBE-D3(BJ)": 53.8, "ωB97M-V in C-PCM": 61.2}, {"member": "H₃O⁺ (hydrolysis)", "note": "Associative.", "PBE0-D3(BJ)": 91.4, "r²SCAN-D4": 86.0, "LC-ωPBE-D3(BJ)": 94.5, "ωB97M-V in C-PCM": 84.6}, {"member": "HF", "note": "Associative.", "ωB97M-V": 45.8, "PBE0-D3(BJ)": 46.5, "r²SCAN-D4": 37.9, "LC-ωPBE-D3(BJ)": 50.1, "ωB97M-V in C-PCM": 55.6}, {"member": "F⁻", "note": "Associative.", "ωB97M-V": 50.3, "PBE0-D3(BJ)": 59.7, "r²SCAN-D4": 53.3, "LC-ωPBE-D3(BJ)": 59.9, "ωB97M-V in C-PCM": 48.6}, {"member": "HF₂⁻", "note": "Associative. Its record lists a doubt.", "ωB97M-V": 48.5, "PBE0-D3(BJ)": 53.9, "r²SCAN-D4": 48.0, "LC-ωPBE-D3(BJ)": 49.2, "ωB97M-V in C-PCM": 48.4}, {"member": "HF with H₃O⁺", "note": "Associative. Its zero leaves out the coming together of HF and H₃O⁺ from a dilute bath, whose free energy is +21 kJ/mol by ωB97M-V at 1 mol/L, from three waters round each.", "ωB97M-V": 49.1, "PBE0-D3(BJ)": 49.9, "r²SCAN-D4": 45.0, "LC-ωPBE-D3(BJ)": 53.5, "ωB97M-V in C-PCM": 50.8}, {"member": "H₃PO₄", "note": "Associative.", "ωB97M-V": 75.4, "PBE0-D3(BJ)": 74.6, "r²SCAN-D4": 72.1, "LC-ωPBE-D3(BJ)": 70.7, "ωB97M-V in C-PCM": 75.7}, {"member": "water, helped by H₃PO₄", "note": "Associative.", "ωB97M-V": 72.2, "PBE0-D3(BJ)": 70.2, "r²SCAN-D4": 62.7, "LC-ωPBE-D3(BJ)": 68.0, "ωB97M-V in C-PCM": 75.1}]}, {"quantity": "the path's highest free energy above the separate reactants at 25 °C, in kJ/mol", "methods_and_checks": ["Each cluster is a free molecule, whose name gives the bond that breaks after a dash, or as atoms 1 and 2 of its SMILES, and one step's rate isn't a film's etch rate. The functionals' values are def2-TZVPD single points by PySCF 2.15.1, in SMD water unless another continuum is named, on B3LYP-D4's structures, which a learned potential proposed, and with B3LYP-D4's vibrations. Any CCSD(T) is Psi4 1.11's DLPNO, with MP2's correction to the basis limit and ωB97M-V's solvation. The separate reactants are the cluster alone, and the etchant with its waters, each at 1 mol/L but for water, which is pure. Every method's barrier is along the path whose top is the lowest found by ωB97M-V, though it may start from a minimum beside that path, and every method's highest free energy is on that same path, which needn't be the lowest by the other methods. These calculations missed their check against measurements. ωB97M-V's barriers are 13 kJ/mol (17%) off on average for molecules in water, and order 49 of 53 clearly different pairs rightly, but its differences are about as far off as the measured ones are large. Against films' etch rates it's 27 kJ/mol (30%) off for Si, Ge and their compounds, and 44 (54%) too low for metals' oxides. It orders only 24 of 35 clear pairs of films rightly, and wrongly makes nitride faster than silica in dilute HF, and Ge slower than Si in H₂O₂.", {"for": ["OH⁻", "H₃O⁺ (hydrolysis)", "water, helped by H₃PO₄"], "about": "Water's own path also runs in such a bath, so a barrier above water's doesn't mean that this etchant slows the step."}, {"for": ["H₃O⁺ (hydrolysis)"], "about": "H₃O⁺ has to stay beside the bond, and one of its own few waters attacks, so its barrier is probably higher than in a bath. "}, {"for": ["HF with H₃O⁺"], "about": "The etchant's parts start together, and the cost of bringing them together from a dilute bath is left out."}], "members": [{"member": "water", "ωB97M-V": 81.2, "PBE0-D3(BJ)": 77.8, "r²SCAN-D4": 68.7, "LC-ωPBE-D3(BJ)": 80.8, "ωB97M-V in C-PCM": 88.5}, {"member": "OH⁻", "ωB97M-V": 20.9, "PBE0-D3(BJ)": 16.7, "r²SCAN-D4": 6.5, "LC-ωPBE-D3(BJ)": 22.3, "ωB97M-V in C-PCM": 18.4}, {"member": "H₃O⁺ (hydrolysis)", "PBE0-D3(BJ)": 91.4, "r²SCAN-D4": 86.0, "LC-ωPBE-D3(BJ)": 94.5, "ωB97M-V in C-PCM": 84.6}, {"member": "HF", "ωB97M-V": 45.8, "PBE0-D3(BJ)": 46.5, "r²SCAN-D4": 37.9, "LC-ωPBE-D3(BJ)": 50.1, "ωB97M-V in C-PCM": 55.6}, {"member": "F⁻", "ωB97M-V": 38.1, "PBE0-D3(BJ)": 39.4, "r²SCAN-D4": 29.3, "LC-ωPBE-D3(BJ)": 51.6, "ωB97M-V in C-PCM": 28.5}, {"member": "HF₂⁻", "ωB97M-V": 39.0, "PBE0-D3(BJ)": 35.9, "r²SCAN-D4": 25.6, "LC-ωPBE-D3(BJ)": 45.4, "ωB97M-V in C-PCM": 32.8}, {"member": "HF with H₃O⁺", "ωB97M-V": 49.1, "PBE0-D3(BJ)": 49.9, "r²SCAN-D4": 45.0, "LC-ωPBE-D3(BJ)": 53.5, "ωB97M-V in C-PCM": 50.8}, {"member": "H₃PO₄", "ωB97M-V": 75.4, "PBE0-D3(BJ)": 67.8, "r²SCAN-D4": 63.2, "LC-ωPBE-D3(BJ)": 70.7, "ωB97M-V in C-PCM": 75.7}, {"member": "water, helped by H₃PO₄", "ωB97M-V": 72.2, "PBE0-D3(BJ)": 64.3, "r²SCAN-D4": 55.4, "LC-ωPBE-D3(BJ)": 68.0, "ωB97M-V in C-PCM": 75.1}]}, {"quantity": "the free energy of the whole reaction with the neutral reagent, between separate molecules with no explicit water at 25 °C, in kJ/mol", "methods_and_checks": ["Each cluster is a free molecule, whose name gives the bond that breaks after a dash, or as atoms 1 and 2 of its SMILES, and one step's rate isn't a film's etch rate. The functionals' values are def2-TZVPD single points by PySCF 2.15.1, in SMD water unless another continuum is named, on B3LYP-D4's structures, which a learned potential proposed, and with B3LYP-D4's vibrations. Any CCSD(T) is Psi4 1.11's DLPNO, with MP2's correction to the basis limit and ωB97M-V's solvation. The separate reactants are the cluster alone, and the etchant with its waters, each at 1 mol/L but for water, which is pure.", "Against eight measured equilibria, ωB97M-V's net reactions are 28 kJ/mol (109%) too favourable for the four in which HF replaces a borate's OH, and 6 (47%) off on average for the rest.", {"for": ["HF"], "about": "Against the NBS tables (Wagman et al., J. Phys. Chem. Ref. Data 11, Suppl. 2, 1982), ωB97M-V in SMD hydrates a lone HF 14 kJ/mol (43%) too weakly, and a water 4 kJ/mol (16%) too strongly, which by itself makes the side with HF too high."}], "members": [{"member": "water", "ωB97M-V": 20.5, "PBE0-D3(BJ)": 18.6, "r²SCAN-D4": 15.7, "LC-ωPBE-D3(BJ)": 23.6, "CCSD(T)": 23.6, "ωB97M-V in C-PCM": 18.5}, {"member": "HF", "ωB97M-V": -16.0, "PBE0-D3(BJ)": -17.2, "r²SCAN-D4": -23.5, "LC-ωPBE-D3(BJ)": -12.3, "CCSD(T)": -16.3, "ωB97M-V in C-PCM": -15.2}, {"member": "H₃PO₄", "ωB97M-V": 6.8, "PBE0-D3(BJ)": -1.2, "r²SCAN-D4": -1.2, "LC-ωPBE-D3(BJ)": 4.7, "CCSD(T)": 8.6, "ωB97M-V in C-PCM": 2.2}], "agreement": {"margin": 4.0, "all methods": {"on_each_member's_sign": {"agree": 2, "disagree": 0, "too_close_to_tell": 1}, "on_each_pair's_order": {"agree": 3, "disagree": 0}}, "PBE0-D3(BJ) against ωB97M-V": {"on_each_member's_sign": {"agree": 2, "disagree": 0, "too_close_to_tell": 1}, "on_each_pair's_order": {"agree": 3, "disagree": 0}, "mean_difference": -3.7, "mean_absolute_difference_as_percent_of_the_mean_size": 25.6, "mean_absolute_difference_in_changes_between_members_as_percent_of_their_mean_size": 18.6}, "r²SCAN-D4 against ωB97M-V": {"on_each_member's_sign": {"agree": 2, "disagree": 0, "too_close_to_tell": 1}, "on_each_pair's_order": {"agree": 3, "disagree": 0}, "mean_difference": -6.77, "mean_absolute_difference_as_percent_of_the_mean_size": 46.9, "mean_absolute_difference_in_changes_between_members_as_percent_of_their_mean_size": 8.8}, "LC-ωPBE-D3(BJ) against ωB97M-V": {"on_each_member's_sign": {"agree": 3, "disagree": 0}, "on_each_pair's_order": {"agree": 3, "disagree": 0}, "mean_difference": 1.57, "mean_absolute_difference_as_percent_of_the_mean_size": 20.6, "mean_absolute_difference_in_changes_between_members_as_percent_of_their_mean_size": 15.9}, "CCSD(T) against ωB97M-V": {"on_each_member's_sign": {"agree": 3, "disagree": 0}, "on_each_pair's_order": {"agree": 3, "disagree": 0}, "mean_difference": 1.53, "mean_absolute_difference_as_percent_of_the_mean_size": 12.0, "mean_absolute_difference_in_changes_between_members_as_percent_of_their_mean_size": 9.3}, "ωB97M-V in C-PCM against ωB97M-V": {"on_each_member's_sign": {"agree": 2, "disagree": 0, "too_close_to_tell": 1}, "on_each_pair's_order": {"agree": 3, "disagree": 0}, "mean_difference": -1.93, "mean_absolute_difference_as_percent_of_the_mean_size": 17.1, "mean_absolute_difference_in_changes_between_members_as_percent_of_their_mean_size": 14.8}}}]}